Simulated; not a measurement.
{"formula": "Rb3(CO3)F", "space_group": "R-3c", "property": "relaxed structure and formation energy", "method": {"name": "r²SCAN", "program": "dft", "known_error": "On oxides and halides in our tests, it missed measured formation enthalpies by 0.07 eV per atom and volumes by 1% on average. Its competing phases and elements may have used one too. Put on one zero, their energies agreed within 0.13 meV per atom in nine of ten, but about one magnetic run in fifty ended in another state."}, "notes": ["A learned potential took the relaxation's first steps, and DFT finished it. No distortion of lower symmetry was looked for, except any that an order of spins or orbitals brings, so the crystal may be unstable against one.", "The hull is built from a list of measured and predicted phases of these elements, in the same method. Most of those were relaxed by a learned potential and then loosely by DFT, which in a few left the potential's cell as it was.", "The formation energy is relative to bcc Rb, graphite, O₂ molecules and F₂ molecules.", "Our list of phases has no other structure of this formula, so none was compared.", "The gap in r²SCAN is typically 20 to 30% too narrow, by our tests."], "values": {"formation_energy_eV_per_atom": -2.125, "energy_above_hull_meV_per_atom": 6, "cohesive_energy_eV_per_atom": 4.53, "band_gap_eV": 4.24, "gap_is_direct": true, "least_direct_gap_eV": 4.24, "density_g_per_cm3": 3.72, "volume_Å3_per_atom": 18.72, "magnetic_order": "none", "dimensions_of_bonding": 3, "is_polar": false, "nearest_neighbours_Å": {"C–O": 1.3, "Rb–F": 2.72}, "neighbours": {"Rb": "2 F at 2.72 Å and 5 O (2 at 2.92, 2 at 3.05 and 1 at 3.17 Å)", "C": "3 O at 1.30 Å", "O": "1 C at 1.30 Å and 5 Rb (2 at 2.92, 2 at 3.05 and 1 at 3.17 Å)", "F": "6 Rb at 2.72 Å"}, "shortest_distances_of_other_pairs_Å": {"Rb–C": 3.34, "Rb–Rb": 3.67}, "lowest_mixture_of_other_formulas": [{"formula": "Rb2CO3", "space_group": "P2_1/c", "share_of_atoms": 0.75, "formation_energy_eV_per_atom": -1.885, "structure_is_from": "the Materials Project"}, {"formula": "RbF", "space_group": "Fm-3m", "share_of_atoms": 0.25, "formation_energy_eV_per_atom": -2.87, "structure_is_from": "the Materials Project"}], "energy_above_that_mixture_meV_per_atom": 6}, "measured": ["Measured at an unlisted temperature: a = 7.761 Å and c = 17.412 Å (Zeitschrift für Naturforschung B 45, 943, 1990; COD 7222941). The relaxed volume is 1.1% smaller. In the measured cell, the relaxed fractional coordinates put every atom within 0.03 Å of its measured place.", "Measured: volume 18.92 Å³/atom (diffraction)."], "structure": {"cell": {"a": 7.809, "c": 17.018}, "sites": [["Rb", "18e", 0.4283, 0, 0.25], ["C", "6a", 0, 0, 0.25], ["O", "18e", 0.8339, 0, 0.25], ["F", "6b", 0, 0, 0]], "relaxed_in": "r²SCAN", "before_relaxation": {"source": "a measured one from the Crystallography Open Database", "space_group": "R-3c", "cell": {"a": 7.761, "c": 17.412}, "sites": [["Rb", "18e", 0.432, 0, 0.25], ["C", "6a", 0, 0, 0.25], ["O", "18e", 0.8337, 0, 0.25], ["F", "6b", 0, 0, 0]]}}, "notes_on_the_results": {"notes": ["The relaxed crystal is itself among the listed phases, one from the Materials Project, and the Materials Project or the COD lists a sample in its space group.", "No moments survive from a start with parallel spins.", "The band gap is direct, at Γ."]}, "run_times": {"relaxation_and_ground_state": ["r²SCAN single point, 2 runs (16 atoms): 10 s (5×5×5 k-mesh) and 15 s (50 k-points, spin-polarised) on 4 vCPUs (AMD EPYC).", "r²SCAN relaxation (16 atoms, 50 k-points, 6 steps): 15 s on 4 vCPUs (AMD EPYC).", "r²SCAN single point with band energies (16 atoms, 50 k-points, bands at 49 k-points): 8 s on 16 vCPUs (AMD EPYC).", "r²SCAN single point with band energies (16 atoms, 50 k-points, bands at 3 k-points): 9 s on 4 vCPUs (AMD EPYC).", "Together these used 5.4 vCPU-minutes."]}}